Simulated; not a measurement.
{"formula": "NiF3", "space_group": "R-3", "property": "surface energy and band edges", "of": {"face": "(1 0 -1 1)", "terminations": ["Ni, with F at 0.48 Å beneath it as cut", "F, with F at 0.57 Å, F at 1.12 Å and Ni at 1.49 Å beneath it as cut"]}, "method": {"name": "r²SCAN+U (U = 2.4 eV on Ni) on a slab", "program": "dft"}, "notes": ["The cut breaks 13.8 Ni–F (1.97 Å) bonds per nm², for the two new faces together.", "The slab's two sides differ, so its energy and stress are their means, and any pair of numbers is in the order of the terminations.", "With a U, the d or f electrons at a face may have several states, and no other was sought.", "The slab is bare and stoichiometric. A learned potential (PET-OMat) chose its cut.", "The remaining notes are on the crystal's structure and ground state.", "In our tests on five chlorides and bromides, the gap in r²SCAN with a U was up to 1.5 eV too narrow. We have tested no fluoride, whose gap may be several eV too narrow.", "r²SCAN+U can choose the wrong magnetic order, or give one to a crystal that really has none."], "caution": "Some of these results are doubtful; see the notes after them.", "values": {"mean_surface_energy_J_per_m2": null, "ionisation_energy_eV": null, "electron_affinity_eV": null}, "structure": {"cell": {"a": 4.781, "c": 12.999}, "sites": [["Ni", "3a", 0, 0, 0], ["Ni", "3b", 0, 0, 0.5], ["F", "18f", 0.0211, 0.3692, 0.2462]], "relaxed_in": "r²SCAN+U (U = 2.4 eV on Ni)", "starting_structure": "a calculated one from the Materials Project", "slab": {"atoms": 40, "thickness_A": 19.7, "surface_cell": {"a": 4.78, "b": 5.14, "gamma": 117.7}}}, "ground_state": {"method": "r²SCAN+U", "program": "dft", "energy_above_hull_meV_per_atom": 0, "magnetic_order": "ferromagnetic"}, "notes_on_the_results": {"notes": ["As cut, the slab has an electric field inside, from a polar cut or from charge that passes between its sides, and it wasn't relaxed. Another termination of this face needn't have one. Such a field tilts a slab's levels, and makes its energy depend on its thickness. So its figures are unreliable, and none is given as a value."], "on_the_method": {"known_error": "None applies, since it gives no value."}}, "run_times": {"this_property": ["The learned potential PET-OMat, first guess at the structure, which DFT may not use (8 atoms): 10 s on 4 vCPUs (AMD EPYC).", "The learned potential PET-OMat, screening and relaxations of candidate slabs, 3 runs (at most 96 atoms): from 87 s (1 face) to 6.8 min (14 faces) on 16 vCPUs (AMD EPYC), summing to 10 min.", "r²SCAN+U relaxation in a fixed cell, 11 runs (spin-polarised, cell with vacuum): from 22 s (24 atoms, 16 k-points, 7 steps) to 6.3 min (80 atoms, 40 k-points, 6 steps) on 16 vCPUs, summing to 28 min.", "r²SCAN+U single point, 24 runs (spin-polarised): from 15 s (24 atoms, 20 k-points, cell with vacuum) to 19 min (40 atoms, 132 k-points, cell with vacuum) on 16 vCPUs (AMD EPYC), summing to 52 min.", "r²SCAN+U single point, 5 runs (spin-polarised): from 17 s (8 atoms, 140 k-points) to 36 s (8 atoms, 324 k-points) on 4 vCPUs (AMD EPYC), summing to 2.1 min.", "r²SCAN+U single point with band energies, 4 runs (spin-polarised, cell with vacuum): from 71 s (40 atoms, 20 k-points, bands at 38 k-points) to 4.2 min (80 atoms, 24 k-points, bands at 29 k-points) on 16 vCPUs (AMD EPYC), summing to 12 min.", "r²SCAN+U single point with band energies (8 atoms, 98 k-points, bands at 1 k-point, spin-polarised): 9 s on 4 vCPUs (AMD EPYC).", "HSE06 single point with band energies (8 atoms, 98 k-points, bands at 4 k-points, spin-polarised): 23 s on 16 vCPUs (AMD EPYC).", "HSE06 single point, 5 runs (spin-polarised, cell with vacuum): from 9.1 min (24 atoms, 9 k-points) to 4.2 h (48 atoms, 15 k-points) on 16 vCPUs (AMD EPYC), summing to 6.9 h.", "Together these used 138 vCPU-hours.", "These runs were for 7 cuts of its faces together."]}}